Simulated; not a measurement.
{"formula": "CH10AlFN2O6P2", "space_group": "Cmcm", "property": "electronic permittivity and Born charges", "method": {"name": "HSE06 perturbation theory, with the ions held, on the structure from r²SCAN+rVV10", "program": "dft", "known_error": "In our tests of HSE06 on 19 crystals without moments, the electronic permittivity was typically 2% from the measured one, and at worst 35% too low, but no tested crystal was molecular or hydrogen-bonded."}, "notes": ["The indices and the reflectance, at normal incidence, hold well below the gap and above the vibrations, and the polarisability is by Clausius and Mossotti's relation. A single permittivity is a mean over directions, and the single index and the reflectance follow from the mean electronic permittivity. The principal indices are listed lowest first, and the birefringence is their spread.", "Tensors have x along a and y in the plane of a and b, and a Born tensor is that of the atom at its site's listed position, with a row for each direction of the field. An element's sites are numbered in the structure's order.", "The structure's stability wasn't tested in HSE06.", "The remaining notes are on the crystal's structure and ground state.", "The gap in r²SCAN+rVV10 is typically 20 to 30% too narrow, by our tests."], "values": {"electronic_permittivity": 2.3, "refractive_index": 1.52, "principal_refractive_indices": [1.506, 1.514, 1.535], "birefringence": 0.029, "reflectance_below_the_gap": 0.042, "electronic_polarisability_Å3_per_formula_unit": 15.5, "electronic_permittivity_tensor": [[2.36, 0, 0], [0, 2.27, 0], [0, 0, 2.29]], "born_charges_e": [{"site": "N", "mean": -0.85, "tensor": [[-0.98, 0.16, 0], [0.1, -0.8, 0], [0, 0, -0.76]]}, {"site": "H1", "mean": 0.07, "tensor": [[0.07, 0, 0], [0, 0.04, -0.01], [0, 0.08, 0.09]]}, {"site": "H2", "mean": 0.58, "tensor": [[0.26, -0.28, 0], [-0.14, 1.23, 0], [0, 0, 0.24]]}, {"site": "H3", "mean": 0.62, "tensor": [[1.37, -0.36, 0], [-0.25, 0.28, 0], [0, 0, 0.19]]}, {"site": "H4", "mean": 0.52, "tensor": [[0.47, 0.11, 0.38], [0.08, 0.3, 0.07], [0.4, 0.1, 0.8]]}, {"site": "Al", "mean": 3.03, "tensor": [[2.51, 0, 0], [0, 3.38, -0.47], [0, -0.68, 3.19]]}, {"site": "C", "mean": -0.79, "tensor": [[-1.12, 0, 0], [0, -0.66, 0], [0, 0, -0.58]]}, {"site": "P", "mean": 2.95, "tensor": [[2.97, -0.16, 0], [-0.38, 2.72, 0], [0, 0, 3.14]]}, {"site": "O1", "mean": -1.63, "tensor": [[-2.36, 0.34, 0], [0.42, -1.6, 0], [0, 0, -0.94]]}, {"site": "O2", "mean": -1.66, "tensor": [[-1.31, -0.18, 0.08], [-0.29, -1.65, -0.57], [0.04, -0.7, -2.03]]}, {"site": "F", "mean": -1.14, "tensor": [[-0.72, 0, 0], [0, -1.07, 0], [0, 0, -1.62]]}]}, "structure": {"cell": {"a": 16.613, "b": 7.374, "c": 7}, "sites": [["N", "8g", 0.1782, 0.238, 0.25], ["H", "8f", 0, 0.5167, 0.6261], ["H", "8g", 0.1764, 0.3792, 0.25], ["H", "8g", 0.2373, 0.1919, 0.25], ["H", "16h", 0.1477, 0.1944, 0.1301], ["Al", "4a", 0, 0, 0], ["C", "4c", 0, 0.5726, 0.25], ["P", "8g", 0.0885, 0.7166, 0.25], ["O", "8g", 0.1652, 0.6086, 0.25], ["O", "16h", 0.0807, 0.1639, 0.5701], ["F", "4c", 0, 0.0935, 0.25]], "relaxed_in": "r²SCAN+rVV10", "starting_structure": "a measured one from the Crystallography Open Database"}, "ground_state": {"method": "r²SCAN+rVV10", "program": "dft", "energy_above_hull_meV_per_atom": 0, "magnetic_order": "none"}, "run_times": {"this_property": ["HSE06 single point (46 atoms, 8 k-points): 10 s on 16 vCPUs (AMD EPYC).", "HSE06 DFPT permittivity and Born charges with their ground state (46 atoms, 8 k-points, further k-points of its own for the field's response): 1.7 min on 16 vCPUs (Intel Xeon).", "Together these used 29 vCPU-minutes."]}}